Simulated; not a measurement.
{"material": "amorphous Sn₀.₇La₀.₃O₁.₈₅ on 4H-SiC", "family": "amorphous insulators on GaN and silicon carbide", "design": {"channel": "4H-SiC", "host": "Sn", "guest": "La", "share": 0.3, "nitrogen": 0}, "what": "band alignment of amorphous Sn₀.₇La₀.₃O₁.₈₅ on 4H-SiC(0001)", "method": "The line-up is the mean of 10 stacks in r²SCAN, and the insulator's edges are the median of 6 vibrating cells in dielectric-dependent PBE0. All were quenched with the learned potential PET-MAD. The channel's edges are HSE06's, with spin–orbit coupling. The code is our DFT code, but for the channel's lattice and spin–orbit shift and the permittivity, which are VASP's. The interfaces are abrupt, with no interlayer. A stack has a gap if r²SCAN gives it over 0.3 eV at its one k-point. The others are averaged in, and the barriers are unsound if they are the majority. The optical permittivity is from r²SCAN in VASP.", "check_against_measurements": {"summary": "Barriers for holes were compared with 18 photoemission values from three groups, mostly of simple oxides on GaN. A change of insulator within one group's values was 0.63 eV off, against 1.03 eV for predicting no change, but among the metal oxides alone it was hardly better than predicting no change. Barriers for electrons failed the same check (1.6 eV off, no better than no change), and oxynitrides, the interface's own dipole and the other properties are unchecked.", "properties": {"barrier for holes": {"bar": "missed, with an error in a change of 0.63 eV, where 0.5 was allowed and predicting no change gives 1.03", "least_change_taken_as_resolved": "0.65 eV"}}, "failed": {"barrier for electrons": "an error in a change of 1.63 eV, against a bar of 0.50 and 1.60 for predicting no change"}}, "known_limit": "Against 12 measured cases on GaN and SiC, ten of this method's conduction edges were within about 0.8 eV, as often high as low. MgO's was about 3 eV too low, and that of an oxide of Al and Ti 1.5 eV too high. So a change in the barrier for electrons between insulators was no better than predicting none.", "caveats": ["By our own rule, a cell is partly crystallised if its cations' strongest Bragg peak is over half a perfect crystal's. Glassy ones have 0.15 to 0.4 of it, and some lie between.", "The hybrid's gaps of these glasses can miss those of real films by about 2 eV either way. Silica's is 9.9 eV against a measured 8.9 (Afanas'ev and Stesmans, 2000), and MgO's barriers on GaN are 2.3 eV for holes and 0.1 for electrons, against a measured 1.2 and 2.8 (Supardan and colleagues, 2019)."], "percent_of_stacks_with_a_gap": 90.0, "channel_gap_ev": 3.137, "values": {"electron_barrier_ev": -1.397, "hole_barrier_ev": 2.106, "insulator_gap_ev": 3.846, "density_g_cm3": 6.226, "optical_permittivity": 3.986}, "standard_errors_of_sampling": {"electron_barrier_ev": 0.141, "hole_barrier_ev": 0.138, "insulator_gap_ev": 0.067, "density_g_cm3": 0.053, "optical_permittivity": 0.059}, "partly_crystallised_but_counted_with_the_rest": {"stacks": "0 of 10", "cells_of_the_glass": "0 of 6"}, "definitions": "The barrier for holes is the channel's valence edge less the insulator's, and that for electrons is the insulator's conduction edge less the channel's. By our own rule, the glass's valence edge passes over one filled level for every 20 anions, which in oxides usually puts it 0.2 to 0.7 eV under the highest, and with nitrogen can put it further. Its conduction edge passes over up to as many empty levels that are spread over fewer than ten atoms.", "run_times": ["r²SCAN and HSE06 on the channel's crystal in our DFT code (8 atoms): 8 s on 16 vCPUs (Intel Xeon).", "melt, quench and vibrations of the glass with PET-MAD, 6 runs (114 atoms): 973 to 2,774 s each on 4 vCPUs (AMD EPYC, Intel Xeon).", "r²SCAN relaxation of the glass in our DFT code, 6 runs (114 atoms): 178 to 932 s each on 16 vCPUs (AMD EPYC, Intel Xeon).", "levels of the glass in our DFT code, once with HSE06 and twice with dielectric-dependent PBE0, 6 runs (114 atoms): 423 to 770 s each on 16 vCPUs (AMD EPYC, Intel Xeon).", "melt and quench of the insulator on the channel with PET-MAD, 10 runs (277 atoms): 722 to 1,480 s each on 16 vCPUs (AMD EPYC, Intel Xeon).", "r²SCAN relaxation of the stack in our DFT code, 10 runs (373 atoms): 192 to 1,223 s each on 16 vCPUs (AMD EPYC, Intel Xeon)."]}